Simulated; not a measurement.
{"formula": "YZrCu4", "space_group": "P4/mmm", "property": "altermagnetism and spin splitting", "method": {"name": "r²SCAN", "program": "dft", "known_error": "Its classing of a given order agreed with a second analysis for all 137 antiferromagnets in our tests, so it is as sure as the calculated order and structure."}, "notes": ["The remaining notes are on the crystal's structure and ground state.", "r²SCAN can give a metal moments that are too large, or that the real one lacks, and can choose the wrong order."], "caution": "The crystal's structure or ground state is in some doubt; see the notes after the results.", "values": {"is_altermagnet": false, "largest_spin_moment_within_a_sphere_μB": 0.19}, "structure": {"cell": {"a": 3.355, "c": 8.683}, "sites": [["Y", "1a", 0, 0, 0], ["Zr", "1d", 0.5, 0.5, 0.5], ["Cu", "2g", 0, 0, 0.3298], ["Cu", "2h", 0.5, 0.5, 0.1936]], "relaxed_in": "r²SCAN", "starting_structure": "a calculated one from the Open Quantum Materials Database"}, "ground_state": {"method": "r²SCAN", "program": "dft", "energy_above_hull_meV_per_atom": 87, "magnetic_order": "antiferromagnetic", "kind_of_order_is_decided_in_this_method": false}, "notes_on_the_results": {"notes": ["In the calculated order, spins are parallel out to 7.50 Å, and opposed in all of the Zr–Zr pairs at 8.68 Å and in all at 9.31 Å. The real crystal's pattern can be another.", "It isn't an altermagnet, since a translation takes one spin's atoms to the other's, which makes the two spins' bands the same at every k-point. None of the orders that were searched is one.", "The remaining notes are on the crystal's structure and ground state.", "The magnetic order is undecided, since the lowest states are too close to rank with confidence."]}}